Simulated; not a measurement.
{"formula": "NaSn(CO3)(PO4)", "space_group": "P2_1/m", "property": "electric field gradients and quadrupole couplings", "method": {"name": "r²SCAN", "program": "dft", "known_error": "In our tests on 74 crystals, 83 quadrupole couplings of various elements lay typically 10% from the measured ones, and within 25% four times in five, though small ones can be far off."}, "notes": ["The gradients are for atoms at rest. Vzz is the tensor's principal value of largest size. A coupling is the size of eQVzz/h, for the isotope's tabulated quadrupole moment Q (Stone, IAEA, INDC(NDS)-0833, 2021). A site's number counts its element's sites in the structure's order.", "Spin–orbit coupling is left out, which can move the gradients at and beside Sn. In our tests it moved some heavy elements' by next to nothing, and Bi's in Bi₂Se₃ by over half.", "The remaining notes are on the crystal's structure and ground state.", "The gap in r²SCAN is typically 20 to 30% too narrow, by our tests."], "caution": "Some of these results are doubtful; see the notes after them.", "structure": {"cell": {"a": 5.009, "b": 6.489, "c": 9.135, "beta": 88.77}, "sites": [["Na", "2e", 0.0737, 0.25, 0.1126], ["Sn", "2e", 0.7608, 0.25, 0.6628], ["C", "2e", 0.6077, 0.25, 0.927], ["P", "2e", 0.2848, 0.25, 0.4266], ["O", "2e", 0.1277, 0.25, 0.5713], ["O", "2e", 0.4478, 0.25, 0.8153], ["O", "2e", 0.5825, 0.25, 0.4656], ["O", "2e", 0.5365, 0.25, 0.0569], ["O", "2e", 0.8658, 0.25, 0.885], ["O", "4f", 0.2177, 0.0648, 0.3295]], "relaxed_in": "r²SCAN", "starting_structure": "a calculated one from the Materials Project"}, "values": {"sites": {"Na": {"Vzz_1e21_V_per_m2": 1.42, "asymmetry": 0.87, "Vzz_axis": "along b", "isotope": "23Na", "quadrupole_coupling_size_MHz": 3.56, "highest_NQR_line_MHz": 2.0}, "Sn": {"Vzz_1e21_V_per_m2": -7.21, "asymmetry": 0.3}, "C": {"Vzz_1e21_V_per_m2": 2.68, "asymmetry": 0.68}, "P": {"Vzz_1e21_V_per_m2": 0.25, "asymmetry": 0.34}, "O1": {"Vzz_1e21_V_per_m2": 12.0, "asymmetry": 0.19, "isotope": "17O", "quadrupole_coupling_size_MHz": 7.4, "highest_NQR_line_MHz": 2.2}, "O2": {"Vzz_1e21_V_per_m2": 11.7, "asymmetry": 0.06, "isotope": "17O", "quadrupole_coupling_size_MHz": 7.24, "highest_NQR_line_MHz": 2.17}, "O3": {"Vzz_1e21_V_per_m2": 10.9, "asymmetry": 0.38, "isotope": "17O", "quadrupole_coupling_size_MHz": 6.72, "highest_NQR_line_MHz": 1.96}, "O4": {"Vzz_1e21_V_per_m2": -12.1, "asymmetry": 0.7, "isotope": "17O", "quadrupole_coupling_size_MHz": 7.47, "highest_NQR_line_MHz": 2.08}, "O5": {"Vzz_1e21_V_per_m2": 11.6, "asymmetry": 0.08, "isotope": "17O", "quadrupole_coupling_size_MHz": 7.17, "highest_NQR_line_MHz": 2.15}, "O6": {"Vzz_1e21_V_per_m2": 11.0, "asymmetry": 0.41, "isotope": "17O", "quadrupole_coupling_size_MHz": 6.81, "highest_NQR_line_MHz": 1.98}}}, "ground_state": {"method": "r²SCAN", "program": "dft", "energy_above_hull_meV_per_atom": 33, "magnetic_order": "none"}, "notes_on_the_results": {"notes": ["Where the asymmetry is near 1, Vzz's sign and axis say little.", "The remaining notes are on the crystal's structure and ground state.", "The crystal's relaxation moved far from the starting structure."]}, "run_times": {"this_property": ["r²SCAN single point with electric field gradients (22 atoms, 120 k-points): 10 s on 16 vCPUs (Intel Xeon)."]}}